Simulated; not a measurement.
{"series": "O K edges: oxygen vacancies in amorphous In–Ga–Zn oxide (In:Ga:Zn = 1:2:1)", "what_changes": "the site", "about": "These values are gathered from the members' own records, and the series may have further members that aren't given here. A pair of members is compared in the methods that have both. The methods disagree on it if two put it in opposite orders, each by more than any stated margin, and it's otherwise too close to tell if one is within that margin. Signs are counted likewise. A percentage is null where the mean size is within the margin. Agreement between methods doesn't show that they're right.", "quantities": [{"quantity": "the edge of the most changed O within 4 Å at charge 0, in eV", "methods_and_checks": ["Plane-wave PAW DFT in VASP 6.6.1, with the potentials In_d, Ga_d_GW, Zn, O and H, at 450 eV, in a periodic amorphous cell of about 72 metal atoms, made self-consistent at the one k-point (¼, ¼, ¼). Each run begins with a rough one in PBEsol, which in a charged cell gives a BRMIX warning, as it starts from neutral atoms. Every run is a single point at a structure that r²SCAN relaxed in our DFT code, in a cell that a learned potential had quenched. A defect's structure is a minimum from a search about one site. It needn't be the lowest there, nor its charge the stable one. The cell has one defect for about 100 O, and a uniform background cancels any charge. Its O are matched to the perfect film's by the least movement, which also names any vacant site, and a distance from the defect is from the nearest of that site and its H. The O K edge is the absorption of X-rays by one O's 1s electron, in the dipole approximation, as the mean of three polarisations. The cell is made self-consistent, without spin, with a whole 1s electron or half of one taken from that O and from the cell, in the meta-GGA r²SCAN or LAK. With that density held, the empty levels are found at four special k-points. A line's energy is its level, plus the cost in total energy of the whole hole in the same functional, plus one constant for each method, which puts crystalline ZnO's highest peak at 537.6 eV, the median of seven published spectra, which span 1.1 eV. Lines are Gaussians, 1 eV wide at half height, and there are no vibrations or excitations of a second electron. Everything is for 528 to 548 eV. The edge is where the cross-section first reaches 0.25 Mb, the mean energy is weighted by it, and a peak is a maximum that stands out by 3% of the highest. An initial-state shift is the depth of r²SCAN's 1s level with no hole, less the mean in the perfect cell. For that, the levels of the half of the atoms that lie furthest from the defect are aligned with the perfect cell's. The O is the hydroxyl's, or at a vacancy the one within 4 Å whose level the vacancy changes most, up or down. It's compared with the O at the same site of the perfect film. A film's spectrum would be the mean over all its O. In, Ga and Zn count as bonded to O within 2.65, 2.35 and 2.5 Å, and to H within 2.45, 2.2 and 2.25, and H to O within 1.3. At three sites in r²SCAN with a whole hole, a 3×3×3 mesh in place of the four k-points changed the cross-section by 1% on average, and moved the edge and peaks by at most 0.1 eV, though a faint peak can come or go. No larger cell was tried, and no second code has repeated a spectrum. Six measured peaks of crystalline β-Ga₂O₃, In₂O₃ and Mg(OH)₂ were compared with our nearest ones. On the scale that we had fixed beforehand, from the highest peaks of ZnO and MgO, r²SCAN's with a whole hole were 1.0 eV off on average, or 30% of the peaks' spacing, which misses our bar of 15%. That matched different peaks of MgO, so after seeing the spectra we set the scale here on ZnO alone. On it the miss is 0.5 eV (15%) with a whole hole in either functional, which is no fresh test. Half a hole does as well on the oxides, but gives no separate first peak in the hydroxide. The heights weren't checked, and we found no measured spectrum of a film like these or of a defect."], "members": [{"member": "cell 1, site 118, O 159 (Ga2Zn)", "r²SCAN, whole hole": 532.67, "r²SCAN, half a hole": 532.58, "LAK, whole hole": 532.62}, {"r²SCAN, whole hole": 531.61, "r²SCAN, half a hole": 531.54, "LAK, whole hole": 531.53}, {"member": "cell 1, site 136, O 133 (InGa2Zn)", "r²SCAN, whole hole": 532.7, "r²SCAN, half a hole": 532.65, "LAK, whole hole": 532.66}, {"note": "Its form leaves a lasting rearrangement of the film."}, {"member": "cell 2, site 124, O 83 (In2Ga)", "r²SCAN, whole hole": 530.54, "r²SCAN, half a hole": 530.49, "LAK, whole hole": 530.45}, {"note": "Its form leaves a lasting rearrangement of the film."}, {"member": "cell 2, site 80, O 127 (InGaZn)", "r²SCAN, whole hole": 531.61, "r²SCAN, half a hole": 531.55, "LAK, whole hole": 531.52}, {"member": "cell 2, site 98, O 106 (InGaZn)", "r²SCAN, whole hole": 531.42, "r²SCAN, half a hole": 531.3, "LAK, whole hole": 531.34}, {"member": "cell 3, site 106, O 133 (InGa2)", "r²SCAN, whole hole": 532.3, "r²SCAN, half a hole": 532.33, "LAK, whole hole": 532.26}, {"member": "cell 3, site 118, O 87 (InGaZn2)", "r²SCAN, whole hole": 532.11, "r²SCAN, half a hole": 532.02, "LAK, whole hole": 532.02}, {"member": "cell 3, site 125, O 79 (Ga2Zn)", "r²SCAN, whole hole": 532.12, "r²SCAN, half a hole": 532.0, "LAK, whole hole": 532.06}, {"member": "cell 3, site 150, O 98 (InGaZn)", "note": "Its form leaves a lasting rearrangement of the film.", "r²SCAN, whole hole": 532.01, "r²SCAN, half a hole": 531.78, "LAK, whole hole": 531.98}, {"member": "cell 4, site 139, O 152 (Ga2Zn)", "r²SCAN, whole hole": 532.85, "r²SCAN, half a hole": 532.95, "LAK, whole hole": 532.71}, {"member": "cell 4, site 81, O 90 (In3Ga)", "r²SCAN, whole hole": 531.79}, {"member": "cell 4, site 84, O 100 (InGa2)", "r²SCAN, whole hole": 532.18, "r²SCAN, half a hole": 532.21, "LAK, whole hole": 532.12}, {"member": "cell 4, site 90, O 92 (InGaZn2)", "r²SCAN, whole hole": 532.36, "r²SCAN, half a hole": 532.24, "LAK, whole hole": 532.33}, {"member": "cell 5, site 151, O 112 (InGaZn)", "r²SCAN, whole hole": 531.55, "r²SCAN, half a hole": 531.56, "LAK, whole hole": 531.47}, {"member": "cell 5, site 161, O 88 (InGaZn)", "r²SCAN, whole hole": 532.11, "r²SCAN, half a hole": 532.02, "LAK, whole hole": 531.99}, {"member": "cell 5, site 163, O 156 (InGaZn2)", "r²SCAN, whole hole": 531.18, "r²SCAN, half a hole": 530.96, "LAK, whole hole": 531.1}, {"member": "cell 6, site 110, O 93 (Ga2Zn)", "note": "Its form leaves a lasting rearrangement of the film.", "r²SCAN, half a hole": 532.69, "LAK, whole hole": 532.42}, {"member": "cell 6, site 119, O 129 (In2Ga)", "r²SCAN, whole hole": 531.45, "r²SCAN, half a hole": 531.26, "LAK, whole hole": 531.37}, {"member": "cell 6, site 138, O 137 (InGa2)", "r²SCAN, whole hole": 532.18, "r²SCAN, half a hole": 532.06, "LAK, whole hole": 532.13}, {"member": "cell 6, site 161, O 72 (InGaZn)", "note": "Its form leaves a lasting rearrangement of the film.", "r²SCAN, whole hole": 531.74, "r²SCAN, half a hole": 531.59}, {"member": "cell 7, site 159, O 115 (Ga2Zn)", "r²SCAN, whole hole": 532.36, "r²SCAN, half a hole": 532.26, "LAK, whole hole": 532.3}, {"member": "cell 7, site 73, O 136 (InGa2)", "r²SCAN, whole hole": 531.88, "r²SCAN, half a hole": 531.8, "LAK, whole hole": 531.79}, {"member": "cell 7, site 89, O 89 (In2Ga)", "r²SCAN, whole hole": 531.89, "r²SCAN, half a hole": 531.8, "LAK, whole hole": 531.86}, {"member": "cell 7, site 97, O 95 (Ga3Zn)", "r²SCAN, whole hole": 533.04, "r²SCAN, half a hole": 532.91, "LAK, whole hole": 533.03}, {"r²SCAN, whole hole": 531.96, "r²SCAN, half a hole": 531.66, "LAK, whole hole": 531.89}, {"member": "cell 8, site 122, O 111 (Ga2)", "note": "Its form leaves a lasting rearrangement of the film.", "r²SCAN, half a hole": 531.9}, {"member": "cell 8, site 164, O 72 (InGaZn)", "note": "Its form leaves a lasting rearrangement of the film.", "r²SCAN, whole hole": 532.21, "r²SCAN, half a hole": 532.24, "LAK, whole hole": 532.23}, {"member": "cell 8, site 91, O 74 (Ga2Zn2)", "r²SCAN, whole hole": 531.92, "r²SCAN, half a hole": 531.73, "LAK, whole hole": 531.83}]}, {"quantity": "the mean energy of the most changed O within 4 Å at charge 0, in eV", "methods_and_checks": ["Plane-wave PAW DFT in VASP 6.6.1, with the potentials In_d, Ga_d_GW, Zn, O and H, at 450 eV, in a periodic amorphous cell of about 72 metal atoms, made self-consistent at the one k-point (¼, ¼, ¼). Each run begins with a rough one in PBEsol, which in a charged cell gives a BRMIX warning, as it starts from neutral atoms. Every run is a single point at a structure that r²SCAN relaxed in our DFT code, in a cell that a learned potential had quenched. A defect's structure is a minimum from a search about one site. It needn't be the lowest there, nor its charge the stable one. The cell has one defect for about 100 O, and a uniform background cancels any charge. Its O are matched to the perfect film's by the least movement, which also names any vacant site, and a distance from the defect is from the nearest of that site and its H. The O K edge is the absorption of X-rays by one O's 1s electron, in the dipole approximation, as the mean of three polarisations. The cell is made self-consistent, without spin, with a whole 1s electron or half of one taken from that O and from the cell, in the meta-GGA r²SCAN or LAK. With that density held, the empty levels are found at four special k-points. A line's energy is its level, plus the cost in total energy of the whole hole in the same functional, plus one constant for each method, which puts crystalline ZnO's highest peak at 537.6 eV, the median of seven published spectra, which span 1.1 eV. Lines are Gaussians, 1 eV wide at half height, and there are no vibrations or excitations of a second electron. Everything is for 528 to 548 eV. The edge is where the cross-section first reaches 0.25 Mb, the mean energy is weighted by it, and a peak is a maximum that stands out by 3% of the highest. An initial-state shift is the depth of r²SCAN's 1s level with no hole, less the mean in the perfect cell. For that, the levels of the half of the atoms that lie furthest from the defect are aligned with the perfect cell's. The O is the hydroxyl's, or at a vacancy the one within 4 Å whose level the vacancy changes most, up or down. It's compared with the O at the same site of the perfect film. A film's spectrum would be the mean over all its O. In, Ga and Zn count as bonded to O within 2.65, 2.35 and 2.5 Å, and to H within 2.45, 2.2 and 2.25, and H to O within 1.3. At three sites in r²SCAN with a whole hole, a 3×3×3 mesh in place of the four k-points changed the cross-section by 1% on average, and moved the edge and peaks by at most 0.1 eV, though a faint peak can come or go. No larger cell was tried, and no second code has repeated a spectrum. Six measured peaks of crystalline β-Ga₂O₃, In₂O₃ and Mg(OH)₂ were compared with our nearest ones. On the scale that we had fixed beforehand, from the highest peaks of ZnO and MgO, r²SCAN's with a whole hole were 1.0 eV off on average, or 30% of the peaks' spacing, which misses our bar of 15%. That matched different peaks of MgO, so after seeing the spectra we set the scale here on ZnO alone. On it the miss is 0.5 eV (15%) with a whole hole in either functional, which is no fresh test. Half a hole does as well on the oxides, but gives no separate first peak in the hydroxide. The heights weren't checked, and we found no measured spectrum of a film like these or of a defect."], "members": [{"member": "cell 1, site 118, O 159 (Ga2Zn)", "r²SCAN, whole hole": 538.52, "r²SCAN, half a hole": 538.93, "LAK, whole hole": 538.5}, {"r²SCAN, whole hole": 538.92, "r²SCAN, half a hole": 539.17, "LAK, whole hole": 538.87}, {"member": "cell 1, site 136, O 133 (InGa2Zn)", "r²SCAN, whole hole": 538.01, "r²SCAN, half a hole": 538.29, "LAK, whole hole": 537.98}, {"note": "Its form leaves a lasting rearrangement of the film."}, {"member": "cell 2, site 124, O 83 (In2Ga)", "r²SCAN, half a hole": 538.64, "LAK, whole hole": 538.45}, {"note": "Its form leaves a lasting rearrangement of the film."}, {"member": "cell 2, site 80, O 127 (InGaZn)", "r²SCAN, whole hole": 538.86, "r²SCAN, half a hole": 539.14, "LAK, whole hole": 538.84}, {"member": "cell 2, site 98, O 106 (InGaZn)", "r²SCAN, whole hole": 538.34, "r²SCAN, half a hole": 538.62, "LAK, whole hole": 538.31}, {"member": "cell 3, site 106, O 133 (InGa2)", "r²SCAN, whole hole": 538.82, "r²SCAN, half a hole": 539.2, "LAK, whole hole": 538.82}, {"member": "cell 3, site 118, O 87 (InGaZn2)", "r²SCAN, whole hole": 538.64, "r²SCAN, half a hole": 538.97, "LAK, whole hole": 538.63}, {"member": "cell 3, site 125, O 79 (Ga2Zn)", "r²SCAN, whole hole": 539.01, "r²SCAN, half a hole": 539.32, "LAK, whole hole": 538.99}, {"member": "cell 3, site 150, O 98 (InGaZn)", "note": "Its form leaves a lasting rearrangement of the film.", "r²SCAN, whole hole": 538.4, "r²SCAN, half a hole": 538.71, "LAK, whole hole": 538.37}, {"member": "cell 4, site 139, O 152 (Ga2Zn)", "r²SCAN, whole hole": 538.87, "r²SCAN, half a hole": 539.26, "LAK, whole hole": 538.81}, {"member": "cell 4, site 81, O 90 (In3Ga)", "r²SCAN, whole hole": 538.4, "LAK, whole hole": 538.37}, {"member": "cell 4, site 84, O 100 (InGa2)", "r²SCAN, whole hole": 538.59, "r²SCAN, half a hole": 538.93, "LAK, whole hole": 538.55}, {"member": "cell 4, site 90, O 92 (InGaZn2)", "r²SCAN, whole hole": 538.75, "LAK, whole hole": 538.73}, {"member": "cell 5, site 151, O 112 (InGaZn)", "r²SCAN, whole hole": 538.71, "r²SCAN, half a hole": 539.04}, {"member": "cell 5, site 161, O 88 (InGaZn)", "r²SCAN, whole hole": 538.87, "r²SCAN, half a hole": 539.19, "LAK, whole hole": 538.8}, {"member": "cell 5, site 163, O 156 (InGaZn2)", "r²SCAN, whole hole": 538.57, "r²SCAN, half a hole": 538.67}, {"member": "cell 6, site 110, O 93 (Ga2Zn)", "note": "Its form leaves a lasting rearrangement of the film.", "r²SCAN, half a hole": 539.01, "LAK, whole hole": 538.57}, {"member": "cell 6, site 119, O 129 (In2Ga)", "r²SCAN, whole hole": 538.55, "LAK, whole hole": 538.54}, {"member": "cell 6, site 138, O 137 (InGa2)", "r²SCAN, half a hole": 538.91}, {"member": "cell 6, site 161, O 72 (InGaZn)", "note": "Its form leaves a lasting rearrangement of the film.", "r²SCAN, whole hole": 538.5, "r²SCAN, half a hole": 538.77, "LAK, whole hole": 538.42}, {"member": "cell 7, site 159, O 115 (Ga2Zn)", "r²SCAN, whole hole": 538.67, "r²SCAN, half a hole": 539.06}, {"member": "cell 7, site 73, O 136 (InGa2)", "r²SCAN, whole hole": 538.64, "r²SCAN, half a hole": 538.92, "LAK, whole hole": 538.58}, {"member": "cell 7, site 89, O 89 (In2Ga)", "r²SCAN, whole hole": 538.11, "r²SCAN, half a hole": 538.43, "LAK, whole hole": 538.06}, {"member": "cell 7, site 97, O 95 (Ga3Zn)", "r²SCAN, whole hole": 539.26, "r²SCAN, half a hole": 539.68, "LAK, whole hole": 539.27}, {"r²SCAN, half a hole": 538.91, "LAK, whole hole": 538.62}, {"member": "cell 8, site 122, O 111 (Ga2)", "note": "Its form leaves a lasting rearrangement of the film.", "r²SCAN, whole hole": 538.67, "LAK, whole hole": 538.57}, {"member": "cell 8, site 164, O 72 (InGaZn)", "note": "Its form leaves a lasting rearrangement of the film.", "r²SCAN, whole hole": 538.45, "r²SCAN, half a hole": 538.73, "LAK, whole hole": 538.41}, {"member": "cell 8, site 91, O 74 (Ga2Zn2)", "r²SCAN, whole hole": 538.27, "LAK, whole hole": 538.22}]}, {"quantity": "the change from the perfect film in the edge of the most changed O within 4 Å at charge 0, in eV", "methods_and_checks": ["Plane-wave PAW DFT in VASP 6.6.1, with the potentials In_d, Ga_d_GW, Zn, O and H, at 450 eV, in a periodic amorphous cell of about 72 metal atoms, made self-consistent at the one k-point (¼, ¼, ¼). Each run begins with a rough one in PBEsol, which in a charged cell gives a BRMIX warning, as it starts from neutral atoms. Every run is a single point at a structure that r²SCAN relaxed in our DFT code, in a cell that a learned potential had quenched. A defect's structure is a minimum from a search about one site. It needn't be the lowest there, nor its charge the stable one. The cell has one defect for about 100 O, and a uniform background cancels any charge. Its O are matched to the perfect film's by the least movement, which also names any vacant site, and a distance from the defect is from the nearest of that site and its H. The O K edge is the absorption of X-rays by one O's 1s electron, in the dipole approximation, as the mean of three polarisations. The cell is made self-consistent, without spin, with a whole 1s electron or half of one taken from that O and from the cell, in the meta-GGA r²SCAN or LAK. With that density held, the empty levels are found at four special k-points. A line's energy is its level, plus the cost in total energy of the whole hole in the same functional, plus one constant for each method, which puts crystalline ZnO's highest peak at 537.6 eV, the median of seven published spectra, which span 1.1 eV. Lines are Gaussians, 1 eV wide at half height, and there are no vibrations or excitations of a second electron. Everything is for 528 to 548 eV. The edge is where the cross-section first reaches 0.25 Mb, the mean energy is weighted by it, and a peak is a maximum that stands out by 3% of the highest. An initial-state shift is the depth of r²SCAN's 1s level with no hole, less the mean in the perfect cell. For that, the levels of the half of the atoms that lie furthest from the defect are aligned with the perfect cell's. The O is the hydroxyl's, or at a vacancy the one within 4 Å whose level the vacancy changes most, up or down. It's compared with the O at the same site of the perfect film. A film's spectrum would be the mean over all its O. In, Ga and Zn count as bonded to O within 2.65, 2.35 and 2.5 Å, and to H within 2.45, 2.2 and 2.25, and H to O within 1.3. At three sites in r²SCAN with a whole hole, a 3×3×3 mesh in place of the four k-points changed the cross-section by 1% on average, and moved the edge and peaks by at most 0.1 eV, though a faint peak can come or go. No larger cell was tried, and no second code has repeated a spectrum. Six measured peaks of crystalline β-Ga₂O₃, In₂O₃ and Mg(OH)₂ were compared with our nearest ones. On the scale that we had fixed beforehand, from the highest peaks of ZnO and MgO, r²SCAN's with a whole hole were 1.0 eV off on average, or 30% of the peaks' spacing, which misses our bar of 15%. That matched different peaks of MgO, so after seeing the spectra we set the scale here on ZnO alone. On it the miss is 0.5 eV (15%) with a whole hole in either functional, which is no fresh test. Half a hole does as well on the oxides, but gives no separate first peak in the hydroxide. The heights weren't checked, and we found no measured spectrum of a film like these or of a defect."], "members": [{"member": "cell 1, site 118, O 159 (Ga2Zn)", "r²SCAN, whole hole": -0.06, "r²SCAN, half a hole": -0.2, "LAK, whole hole": -0.06}, {"r²SCAN, half a hole": -0.21, "LAK, whole hole": -0.21}, {"member": "cell 1, site 136, O 133 (InGa2Zn)", "r²SCAN, half a hole": 0.16, "LAK, whole hole": 0.24}, {"note": "Its form leaves a lasting rearrangement of the film."}, {"member": "cell 2, site 124, O 83 (In2Ga)", "r²SCAN, whole hole": -0.76, "r²SCAN, half a hole": -0.6, "LAK, whole hole": -0.86}, {"note": "Its form leaves a lasting rearrangement of the film."}, {"member": "cell 2, site 80, O 127 (InGaZn)", "r²SCAN, whole hole": -0.77, "r²SCAN, half a hole": -0.72, "LAK, whole hole": -0.81}, {"member": "cell 2, site 98, O 106 (InGaZn)"}, {"member": "cell 3, site 106, O 133 (InGa2)", "r²SCAN, whole hole": -0.11, "r²SCAN, half a hole": -0.1, "LAK, whole hole": -0.11}, {"member": "cell 3, site 118, O 87 (InGaZn2)", "r²SCAN, whole hole": -0.12, "r²SCAN, half a hole": -0.16, "LAK, whole hole": -0.12}, {"member": "cell 3, site 125, O 79 (Ga2Zn)", "r²SCAN, whole hole": -0.29, "r²SCAN, half a hole": -0.58, "LAK, whole hole": -0.3}, {"member": "cell 3, site 150, O 98 (InGaZn)", "note": "Its form leaves a lasting rearrangement of the film.", "r²SCAN, whole hole": -0.15, "LAK, whole hole": -0.15}, {"member": "cell 4, site 139, O 152 (Ga2Zn)", "r²SCAN, whole hole": 0.07, "r²SCAN, half a hole": 0.14, "LAK, whole hole": 0.07}, {"member": "cell 4, site 81, O 90 (In3Ga)", "r²SCAN, whole hole": -0.04, "r²SCAN, half a hole": -0.21, "LAK, whole hole": -0.08}, {"member": "cell 4, site 84, O 100 (InGa2)"}, {"member": "cell 4, site 90, O 92 (InGaZn2)", "r²SCAN, whole hole": 0.07, "r²SCAN, half a hole": 0.1, "LAK, whole hole": 0.1}, {"member": "cell 5, site 151, O 112 (InGaZn)", "r²SCAN, whole hole": -0.09, "r²SCAN, half a hole": 0.01, "LAK, whole hole": -0.01}, {"r²SCAN, whole hole": 0.0, "LAK, whole hole": 0.05}, {"member": "cell 5, site 161, O 88 (InGaZn)", "r²SCAN, whole hole": 0.06, "r²SCAN, half a hole": 0.06, "LAK, whole hole": 0.04}, {"member": "cell 5, site 163, O 156 (InGaZn2)", "r²SCAN, whole hole": -1.2, "r²SCAN, half a hole": -1.21, "LAK, whole hole": -1.27}, {"member": "cell 6, site 110, O 93 (Ga2Zn)", "note": "Its form leaves a lasting rearrangement of the film.", "r²SCAN, whole hole": -0.06, "r²SCAN, half a hole": 0.28, "LAK, whole hole": -0.01}, {"member": "cell 6, site 119, O 129 (In2Ga)", "r²SCAN, whole hole": -0.45, "r²SCAN, half a hole": -0.49}, {"member": "cell 6, site 138, O 137 (InGa2)", "r²SCAN, whole hole": -0.39, "r²SCAN, half a hole": -0.59, "LAK, whole hole": -0.41}, {"member": "cell 6, site 161, O 72 (InGaZn)", "note": "Its form leaves a lasting rearrangement of the film.", "r²SCAN, whole hole": -0.29, "LAK, whole hole": -0.21}, {"member": "cell 7, site 159, O 115 (Ga2Zn)", "r²SCAN, whole hole": -0.34, "LAK, whole hole": -0.37}, {"member": "cell 7, site 73, O 136 (InGa2)", "r²SCAN, whole hole": -0.41, "r²SCAN, half a hole": -0.55, "LAK, whole hole": -0.41}, {"member": "cell 7, site 89, O 89 (In2Ga)", "r²SCAN, whole hole": 0.04, "r²SCAN, half a hole": -0.1, "LAK, whole hole": 0.05}, {"member": "cell 7, site 97, O 95 (Ga3Zn)", "r²SCAN, whole hole": -0.34, "LAK, whole hole": -0.33}, {"r²SCAN, half a hole": -0.4, "LAK, whole hole": -0.16}, {"member": "cell 8, site 122, O 111 (Ga2)", "note": "Its form leaves a lasting rearrangement of the film.", "r²SCAN, half a hole": -0.62, "LAK, whole hole": -0.62}, {"member": "cell 8, site 164, O 72 (InGaZn)", "note": "Its form leaves a lasting rearrangement of the film.", "r²SCAN, whole hole": -0.06, "r²SCAN, half a hole": -0.07, "LAK, whole hole": -0.03}, {"member": "cell 8, site 91, O 74 (Ga2Zn2)", "r²SCAN, whole hole": -0.62, "r²SCAN, half a hole": -0.91, "LAK, whole hole": -0.68}]}, {"quantity": "the change from the perfect film in the mean energy of the most changed O within 4 Å at charge 0, in eV", "methods_and_checks": ["Plane-wave PAW DFT in VASP 6.6.1, with the potentials In_d, Ga_d_GW, Zn, O and H, at 450 eV, in a periodic amorphous cell of about 72 metal atoms, made self-consistent at the one k-point (¼, ¼, ¼). Each run begins with a rough one in PBEsol, which in a charged cell gives a BRMIX warning, as it starts from neutral atoms. Every run is a single point at a structure that r²SCAN relaxed in our DFT code, in a cell that a learned potential had quenched. A defect's structure is a minimum from a search about one site. It needn't be the lowest there, nor its charge the stable one. The cell has one defect for about 100 O, and a uniform background cancels any charge. Its O are matched to the perfect film's by the least movement, which also names any vacant site, and a distance from the defect is from the nearest of that site and its H. The O K edge is the absorption of X-rays by one O's 1s electron, in the dipole approximation, as the mean of three polarisations. The cell is made self-consistent, without spin, with a whole 1s electron or half of one taken from that O and from the cell, in the meta-GGA r²SCAN or LAK. With that density held, the empty levels are found at four special k-points. A line's energy is its level, plus the cost in total energy of the whole hole in the same functional, plus one constant for each method, which puts crystalline ZnO's highest peak at 537.6 eV, the median of seven published spectra, which span 1.1 eV. Lines are Gaussians, 1 eV wide at half height, and there are no vibrations or excitations of a second electron. Everything is for 528 to 548 eV. The edge is where the cross-section first reaches 0.25 Mb, the mean energy is weighted by it, and a peak is a maximum that stands out by 3% of the highest. An initial-state shift is the depth of r²SCAN's 1s level with no hole, less the mean in the perfect cell. For that, the levels of the half of the atoms that lie furthest from the defect are aligned with the perfect cell's. The O is the hydroxyl's, or at a vacancy the one within 4 Å whose level the vacancy changes most, up or down. It's compared with the O at the same site of the perfect film. A film's spectrum would be the mean over all its O. In, Ga and Zn count as bonded to O within 2.65, 2.35 and 2.5 Å, and to H within 2.45, 2.2 and 2.25, and H to O within 1.3. At three sites in r²SCAN with a whole hole, a 3×3×3 mesh in place of the four k-points changed the cross-section by 1% on average, and moved the edge and peaks by at most 0.1 eV, though a faint peak can come or go. No larger cell was tried, and no second code has repeated a spectrum. Six measured peaks of crystalline β-Ga₂O₃, In₂O₃ and Mg(OH)₂ were compared with our nearest ones. On the scale that we had fixed beforehand, from the highest peaks of ZnO and MgO, r²SCAN's with a whole hole were 1.0 eV off on average, or 30% of the peaks' spacing, which misses our bar of 15%. That matched different peaks of MgO, so after seeing the spectra we set the scale here on ZnO alone. On it the miss is 0.5 eV (15%) with a whole hole in either functional, which is no fresh test. Half a hole does as well on the oxides, but gives no separate first peak in the hydroxide. The heights weren't checked, and we found no measured spectrum of a film like these or of a defect."], "members": [{"member": "cell 1, site 118, O 159 (Ga2Zn)", "r²SCAN, whole hole": 0.03, "r²SCAN, half a hole": 0.0, "LAK, whole hole": 0.04}, {"r²SCAN, whole hole": -0.24, "r²SCAN, half a hole": -0.33, "LAK, whole hole": -0.24}, {"member": "cell 1, site 136, O 133 (InGa2Zn)", "r²SCAN, whole hole": -0.22, "r²SCAN, half a hole": -0.29}, {"note": "Its form leaves a lasting rearrangement of the film.", "r²SCAN, half a hole": 0.1}, {"member": "cell 2, site 124, O 83 (In2Ga)", "r²SCAN, half a hole": -0.15, "LAK, whole hole": -0.15}, {"note": "Its form leaves a lasting rearrangement of the film.", "r²SCAN, whole hole": 0.06, "r²SCAN, half a hole": -0.01, "LAK, whole hole": 0.05}, {"member": "cell 2, site 80, O 127 (InGaZn)", "r²SCAN, whole hole": 0.75, "r²SCAN, half a hole": 0.74, "LAK, whole hole": 0.76}, {"member": "cell 2, site 98, O 106 (InGaZn)", "r²SCAN, whole hole": 0.04, "r²SCAN, half a hole": -0.07, "LAK, whole hole": 0.04}, {"member": "cell 3, site 106, O 133 (InGa2)", "r²SCAN, whole hole": -0.14, "LAK, whole hole": -0.13}, {"member": "cell 3, site 118, O 87 (InGaZn2)", "r²SCAN, whole hole": 0.0, "r²SCAN, half a hole": -0.07, "LAK, whole hole": 0.02}, {"member": "cell 3, site 125, O 79 (Ga2Zn)", "r²SCAN, whole hole": -0.02, "r²SCAN, half a hole": -0.13, "LAK, whole hole": -0.03}, {"member": "cell 3, site 150, O 98 (InGaZn)", "note": "Its form leaves a lasting rearrangement of the film.", "r²SCAN, whole hole": 0.16, "r²SCAN, half a hole": 0.13, "LAK, whole hole": 0.16}, {"member": "cell 4, site 139, O 152 (Ga2Zn)", "r²SCAN, whole hole": -0.24, "r²SCAN, half a hole": -0.29}, {"member": "cell 4, site 81, O 90 (In3Ga)", "r²SCAN, whole hole": 0.14, "r²SCAN, half a hole": -0.06, "LAK, whole hole": 0.13}, {"member": "cell 4, site 84, O 100 (InGa2)", "r²SCAN, whole hole": 0.06, "r²SCAN, half a hole": 0.01, "LAK, whole hole": 0.07}, {"member": "cell 4, site 90, O 92 (InGaZn2)", "r²SCAN, whole hole": -0.37, "r²SCAN, half a hole": -0.44, "LAK, whole hole": -0.38}, {"member": "cell 5, site 151, O 112 (InGaZn)", "r²SCAN, whole hole": 0.1, "r²SCAN, half a hole": 0.0, "LAK, whole hole": 0.09}, {"member": "cell 5, site 161, O 88 (InGaZn)", "r²SCAN, whole hole": 0.03, "r²SCAN, half a hole": -0.07, "LAK, whole hole": 0.01}, {"member": "cell 5, site 163, O 156 (InGaZn2)", "LAK, whole hole": -0.34}, {"member": "cell 6, site 110, O 93 (Ga2Zn)", "note": "Its form leaves a lasting rearrangement of the film.", "r²SCAN, whole hole": 0.11, "r²SCAN, half a hole": 0.15, "LAK, whole hole": 0.09}, {"member": "cell 6, site 119, O 129 (In2Ga)", "r²SCAN, whole hole": 0.08, "r²SCAN, half a hole": 0.02, "LAK, whole hole": 0.08}, {"member": "cell 6, site 138, O 137 (InGa2)", "r²SCAN, whole hole": -0.05, "r²SCAN, half a hole": -0.15, "LAK, whole hole": -0.05}, {"member": "cell 6, site 161, O 72 (InGaZn)", "note": "Its form leaves a lasting rearrangement of the film.", "r²SCAN, whole hole": -0.02, "r²SCAN, half a hole": -0.09, "LAK, whole hole": 0.0}, {"member": "cell 7, site 159, O 115 (Ga2Zn)", "r²SCAN, whole hole": 0.15, "r²SCAN, half a hole": 0.15, "LAK, whole hole": 0.15}, {"member": "cell 7, site 73, O 136 (InGa2)", "r²SCAN, whole hole": -0.08, "LAK, whole hole": -0.07}, {"member": "cell 7, site 89, O 89 (In2Ga)", "r²SCAN, whole hole": 0.03, "r²SCAN, half a hole": -0.02, "LAK, whole hole": 0.03}, {"member": "cell 7, site 97, O 95 (Ga3Zn)", "r²SCAN, whole hole": 0.1, "r²SCAN, half a hole": 0.02, "LAK, whole hole": 0.09}, {"r²SCAN, whole hole": 0.2, "r²SCAN, half a hole": 0.07, "LAK, whole hole": 0.22}, {"member": "cell 8, site 122, O 111 (Ga2)", "note": "Its form leaves a lasting rearrangement of the film.", "r²SCAN, whole hole": -0.05, "r²SCAN, half a hole": -0.05, "LAK, whole hole": -0.08}, {"member": "cell 8, site 164, O 72 (InGaZn)", "note": "Its form leaves a lasting rearrangement of the film.", "r²SCAN, whole hole": -0.04, "r²SCAN, half a hole": -0.06, "LAK, whole hole": -0.03}, {"member": "cell 8, site 91, O 74 (Ga2Zn2)", "r²SCAN, whole hole": -0.16, "LAK, whole hole": -0.16}]}, {"quantity": "the edge of the most changed O within 4 Å at charge +2, in eV", "methods_and_checks": ["Plane-wave PAW DFT in VASP 6.6.1, with the potentials In_d, Ga_d_GW, Zn, O and H, at 450 eV, in a periodic amorphous cell of about 72 metal atoms, made self-consistent at the one k-point (¼, ¼, ¼). Each run begins with a rough one in PBEsol, which in a charged cell gives a BRMIX warning, as it starts from neutral atoms. Every run is a single point at a structure that r²SCAN relaxed in our DFT code, in a cell that a learned potential had quenched. A defect's structure is a minimum from a search about one site. It needn't be the lowest there, nor its charge the stable one. The cell has one defect for about 100 O, and a uniform background cancels any charge. Its O are matched to the perfect film's by the least movement, which also names any vacant site, and a distance from the defect is from the nearest of that site and its H. The O K edge is the absorption of X-rays by one O's 1s electron, in the dipole approximation, as the mean of three polarisations. The cell is made self-consistent, without spin, with a whole 1s electron or half of one taken from that O and from the cell, in the meta-GGA r²SCAN or LAK. With that density held, the empty levels are found at four special k-points. A line's energy is its level, plus the cost in total energy of the whole hole in the same functional, plus one constant for each method, which puts crystalline ZnO's highest peak at 537.6 eV, the median of seven published spectra, which span 1.1 eV. Lines are Gaussians, 1 eV wide at half height, and there are no vibrations or excitations of a second electron. Everything is for 528 to 548 eV. The edge is where the cross-section first reaches 0.25 Mb, the mean energy is weighted by it, and a peak is a maximum that stands out by 3% of the highest. An initial-state shift is the depth of r²SCAN's 1s level with no hole, less the mean in the perfect cell. For that, the levels of the half of the atoms that lie furthest from the defect are aligned with the perfect cell's. The O is the hydroxyl's, or at a vacancy the one within 4 Å whose level the vacancy changes most, up or down. It's compared with the O at the same site of the perfect film. A film's spectrum would be the mean over all its O. The initial-state shifts aren't corrected for the charged defect's periodic images or background. In, Ga and Zn count as bonded to O within 2.65, 2.35 and 2.5 Å, and to H within 2.45, 2.2 and 2.25, and H to O within 1.3. At three sites in r²SCAN with a whole hole, a 3×3×3 mesh in place of the four k-points changed the cross-section by 1% on average, and moved the edge and peaks by at most 0.1 eV, though a faint peak can come or go. No larger cell was tried, and no second code has repeated a spectrum. Six measured peaks of crystalline β-Ga₂O₃, In₂O₃ and Mg(OH)₂ were compared with our nearest ones. On the scale that we had fixed beforehand, from the highest peaks of ZnO and MgO, r²SCAN's with a whole hole were 1.0 eV off on average, or 30% of the peaks' spacing, which misses our bar of 15%. That matched different peaks of MgO, so after seeing the spectra we set the scale here on ZnO alone. On it the miss is 0.5 eV (15%) with a whole hole in either functional, which is no fresh test. Half a hole does as well on the oxides, but gives no separate first peak in the hydroxide. The heights weren't checked, and we found no measured spectrum of a film like these or of a defect."], "members": [{"member": "cell 1, site 118, O 159 (Ga2Zn)", "r²SCAN, whole hole": 532.55, "r²SCAN, half a hole": 532.57, "LAK, whole hole": 532.41}, {"r²SCAN, whole hole": 532.73, "r²SCAN, half a hole": 532.73, "LAK, whole hole": 532.64}, {"member": "cell 1, site 136, O 77 (InGa2)", "r²SCAN, whole hole": 532.38, "LAK, whole hole": 532.32}, {"note": "Its form leaves a lasting rearrangement of the film.", "r²SCAN, whole hole": 531.82, "r²SCAN, half a hole": 531.63}, {"member": "cell 2, site 124, O 105 (In2Ga)", "note": "Its form leaves a lasting rearrangement of the film. Its form lies over another that a wider search found at its site.", "r²SCAN, whole hole": 531.59, "r²SCAN, half a hole": 531.66, "LAK, whole hole": 531.4}, {"member": "cell 2, site 124, from a later search, O 75 (InGa2Zn)", "r²SCAN, whole hole": 532.09, "r²SCAN, half a hole": 532.02, "LAK, whole hole": 532.02}, {"member": "cell 2, site 80, O 127 (InGaZn)", "note": "Its form leaves a lasting rearrangement of the film.", "r²SCAN, whole hole": 531.54, "r²SCAN, half a hole": 531.4, "LAK, whole hole": 531.44}, {"member": "cell 2, site 98, O 99 (GaZn2)"}, {"member": "cell 3, site 106, O 73 (Ga3)", "r²SCAN, whole hole": 532.52, "r²SCAN, half a hole": 532.57}, {"member": "cell 3, site 118, O 97 (In2Ga)", "note": "Its form leaves a lasting rearrangement of the film.", "r²SCAN, whole hole": 531.83, "r²SCAN, half a hole": 531.77, "LAK, whole hole": 531.68}, {"member": "cell 3, site 125, O 141 (InGa2Zn)", "r²SCAN, whole hole": 531.9, "r²SCAN, half a hole": 531.73, "LAK, whole hole": 531.79}, {"member": "cell 3, site 150, O 107 (In2Ga2)", "note": "Its form lies over another that a wider search found at its site.", "r²SCAN, whole hole": 532.3, "LAK, whole hole": 532.18}, {"member": "cell 4, site 139, O 152 (Ga2Zn)", "note": "Its form leaves a lasting rearrangement of the film.", "r²SCAN, whole hole": 532.93, "r²SCAN, half a hole": 533.0, "LAK, whole hole": 532.73}, {"member": "cell 4, site 81, O 90 (In3Ga)", "note": "Its form leaves a lasting rearrangement of the film.", "r²SCAN, whole hole": 531.94, "r²SCAN, half a hole": 531.78, "LAK, whole hole": 531.83}, {"member": "cell 4, site 84, O 136 (Ga2Zn)", "note": "Its form leaves a lasting rearrangement of the film.", "r²SCAN, whole hole": 532.41, "r²SCAN, half a hole": 532.52, "LAK, whole hole": 532.29}, {"member": "cell 4, site 90, O 92 (InGaZn2)", "r²SCAN, whole hole": 532.41, "LAK, whole hole": 532.21}, {"member": "cell 5, site 151, O 123 (Ga2Zn2)", "r²SCAN, whole hole": 532.01, "r²SCAN, half a hole": 531.96, "LAK, whole hole": 531.88}, {"r²SCAN, whole hole": 531.41, "r²SCAN, half a hole": 531.18, "LAK, whole hole": 531.26}, {"member": "cell 5, site 161, O 110 (Ga2Zn)", "r²SCAN, whole hole": 531.89, "r²SCAN, half a hole": 532.08, "LAK, whole hole": 531.8}, {"member": "cell 5, site 163, O 156 (InGaZn2)", "r²SCAN, whole hole": 532.18, "r²SCAN, half a hole": 531.86, "LAK, whole hole": 532.1}, {"member": "cell 6, site 110, O 146 (InGa2Zn)", "note": "Its form leaves a lasting rearrangement of the film. Its form lies over another that a wider search found at its site. Its form relaxes to another structure in HSE06.", "r²SCAN, whole hole": 532.04, "r²SCAN, half a hole": 531.94, "LAK, whole hole": 531.9}, {"member": "cell 6, site 119, O 87 (Ga2Zn)", "r²SCAN, whole hole": 532.55, "r²SCAN, half a hole": 532.54}, {"member": "cell 6, site 138, O 73 (In2Ga)", "r²SCAN, whole hole": 531.26, "r²SCAN, half a hole": 531.31, "LAK, whole hole": 531.07}, {"member": "cell 6, site 161, O 79 (GaZn2)", "r²SCAN, whole hole": 532.04, "r²SCAN, half a hole": 531.99, "LAK, whole hole": 531.8}, {"member": "cell 7, site 159, O 83 (InGa2)", "r²SCAN, whole hole": 532.32, "LAK, whole hole": 532.24}, {"member": "cell 7, site 73, O 81 (InGa2)", "note": "Its form leaves a lasting rearrangement of the film.", "r²SCAN, whole hole": 531.53, "r²SCAN, half a hole": 531.53, "LAK, whole hole": 531.44}, {"member": "cell 7, site 89, O 130 (InGaZn)", "r²SCAN, whole hole": 530.47, "r²SCAN, half a hole": 530.58, "LAK, whole hole": 530.28}, {"member": "cell 7, site 97, O 112 (In2GaZn)", "r²SCAN, whole hole": 532.14, "r²SCAN, half a hole": 532.15, "LAK, whole hole": 532.08}, {"member": "cell 8, site 122, O 111 (Ga3)", "note": "Its form leaves a lasting rearrangement of the film. Its form relaxes to another structure in HSE06.", "r²SCAN, whole hole": 532.64, "LAK, whole hole": 532.53}, {"member": "cell 8, site 164, O 115 (Ga3)", "note": "Its form lies over another that a wider search found at its site.", "r²SCAN, whole hole": 531.99, "r²SCAN, half a hole": 532.14, "LAK, whole hole": 531.82}, {"member": "cell 8, site 164, from a later search, O 163 (Ga2Zn2)", "note": "Its form leaves a lasting rearrangement of the film.", "r²SCAN, whole hole": 533.23, "r²SCAN, half a hole": 533.25, "LAK, whole hole": 533.16}, {"member": "cell 8, site 91, O 74 (Ga2Zn2)", "note": "Its form leaves a lasting rearrangement of the film.", "r²SCAN, whole hole": 532.11, "r²SCAN, half a hole": 532.17, "LAK, whole hole": 532.02}]}, {"quantity": "the mean energy of the most changed O within 4 Å at charge +2, in eV", "methods_and_checks": ["Plane-wave PAW DFT in VASP 6.6.1, with the potentials In_d, Ga_d_GW, Zn, O and H, at 450 eV, in a periodic amorphous cell of about 72 metal atoms, made self-consistent at the one k-point (¼, ¼, ¼). Each run begins with a rough one in PBEsol, which in a charged cell gives a BRMIX warning, as it starts from neutral atoms. Every run is a single point at a structure that r²SCAN relaxed in our DFT code, in a cell that a learned potential had quenched. A defect's structure is a minimum from a search about one site. It needn't be the lowest there, nor its charge the stable one. The cell has one defect for about 100 O, and a uniform background cancels any charge. Its O are matched to the perfect film's by the least movement, which also names any vacant site, and a distance from the defect is from the nearest of that site and its H. The O K edge is the absorption of X-rays by one O's 1s electron, in the dipole approximation, as the mean of three polarisations. The cell is made self-consistent, without spin, with a whole 1s electron or half of one taken from that O and from the cell, in the meta-GGA r²SCAN or LAK. With that density held, the empty levels are found at four special k-points. A line's energy is its level, plus the cost in total energy of the whole hole in the same functional, plus one constant for each method, which puts crystalline ZnO's highest peak at 537.6 eV, the median of seven published spectra, which span 1.1 eV. Lines are Gaussians, 1 eV wide at half height, and there are no vibrations or excitations of a second electron. Everything is for 528 to 548 eV. The edge is where the cross-section first reaches 0.25 Mb, the mean energy is weighted by it, and a peak is a maximum that stands out by 3% of the highest. An initial-state shift is the depth of r²SCAN's 1s level with no hole, less the mean in the perfect cell. For that, the levels of the half of the atoms that lie furthest from the defect are aligned with the perfect cell's. The O is the hydroxyl's, or at a vacancy the one within 4 Å whose level the vacancy changes most, up or down. It's compared with the O at the same site of the perfect film. A film's spectrum would be the mean over all its O. The initial-state shifts aren't corrected for the charged defect's periodic images or background. In, Ga and Zn count as bonded to O within 2.65, 2.35 and 2.5 Å, and to H within 2.45, 2.2 and 2.25, and H to O within 1.3. At three sites in r²SCAN with a whole hole, a 3×3×3 mesh in place of the four k-points changed the cross-section by 1% on average, and moved the edge and peaks by at most 0.1 eV, though a faint peak can come or go. No larger cell was tried, and no second code has repeated a spectrum. Six measured peaks of crystalline β-Ga₂O₃, In₂O₃ and Mg(OH)₂ were compared with our nearest ones. On the scale that we had fixed beforehand, from the highest peaks of ZnO and MgO, r²SCAN's with a whole hole were 1.0 eV off on average, or 30% of the peaks' spacing, which misses our bar of 15%. That matched different peaks of MgO, so after seeing the spectra we set the scale here on ZnO alone. On it the miss is 0.5 eV (15%) with a whole hole in either functional, which is no fresh test. Half a hole does as well on the oxides, but gives no separate first peak in the hydroxide. The heights weren't checked, and we found no measured spectrum of a film like these or of a defect."], "members": [{"member": "cell 1, site 118, O 159 (Ga2Zn)", "r²SCAN, whole hole": 538.31, "r²SCAN, half a hole": 538.72, "LAK, whole hole": 538.25}, {"r²SCAN, whole hole": 538.29, "LAK, whole hole": 538.27}, {"member": "cell 1, site 136, O 77 (InGa2)", "r²SCAN, whole hole": 538.58, "r²SCAN, half a hole": 538.9, "LAK, whole hole": 538.55}, {"note": "Its form leaves a lasting rearrangement of the film.", "r²SCAN, whole hole": 538.99, "r²SCAN, half a hole": 539.2, "LAK, whole hole": 538.96}, {"member": "cell 2, site 124, O 105 (In2Ga)", "note": "Its form leaves a lasting rearrangement of the film. Its form lies over another that a wider search found at its site.", "r²SCAN, half a hole": 538.8}, {"member": "cell 2, site 124, from a later search, O 75 (InGa2Zn)", "r²SCAN, whole hole": 538.63, "r²SCAN, half a hole": 538.94, "LAK, whole hole": 538.59}, {"member": "cell 2, site 80, O 127 (InGaZn)", "note": "Its form leaves a lasting rearrangement of the film.", "r²SCAN, whole hole": 538.94, "r²SCAN, half a hole": 539.24, "LAK, whole hole": 538.9}, {"member": "cell 2, site 98, O 99 (GaZn2)"}, {"member": "cell 3, site 106, O 73 (Ga3)", "r²SCAN, whole hole": 538.76, "r²SCAN, half a hole": 539.18, "LAK, whole hole": 538.72}, {"member": "cell 3, site 118, O 97 (In2Ga)", "note": "Its form leaves a lasting rearrangement of the film.", "r²SCAN, whole hole": 538.37, "r²SCAN, half a hole": 538.7, "LAK, whole hole": 538.34}, {"member": "cell 3, site 125, O 141 (InGa2Zn)", "r²SCAN, whole hole": 538.57, "r²SCAN, half a hole": 538.82, "LAK, whole hole": 538.55}, {"member": "cell 3, site 150, O 107 (In2Ga2)", "note": "Its form lies over another that a wider search found at its site.", "r²SCAN, whole hole": 538.52, "r²SCAN, half a hole": 538.8, "LAK, whole hole": 538.49}, {"member": "cell 4, site 139, O 152 (Ga2Zn)", "note": "Its form leaves a lasting rearrangement of the film.", "r²SCAN, whole hole": 538.86, "r²SCAN, half a hole": 539.34, "LAK, whole hole": 538.77}, {"member": "cell 4, site 81, O 90 (In3Ga)", "note": "Its form leaves a lasting rearrangement of the film.", "r²SCAN, whole hole": 538.17, "r²SCAN, half a hole": 538.29, "LAK, whole hole": 538.15}, {"member": "cell 4, site 84, O 136 (Ga2Zn)", "note": "Its form leaves a lasting rearrangement of the film.", "r²SCAN, half a hole": 539.14, "LAK, whole hole": 538.54}, {"member": "cell 4, site 90, O 92 (InGaZn2)", "r²SCAN, whole hole": 538.84, "r²SCAN, half a hole": 539.16, "LAK, whole hole": 538.8}, {"member": "cell 5, site 151, O 123 (Ga2Zn2)", "r²SCAN, half a hole": 539.04, "LAK, whole hole": 538.67}, {"r²SCAN, whole hole": 538.16, "r²SCAN, half a hole": 538.24, "LAK, whole hole": 538.13}, {"member": "cell 5, site 161, O 110 (Ga2Zn)", "r²SCAN, whole hole": 538.8, "r²SCAN, half a hole": 539.23, "LAK, whole hole": 538.73}, {"member": "cell 5, site 163, O 156 (InGaZn2)", "r²SCAN, whole hole": 538.77, "r²SCAN, half a hole": 538.94, "LAK, whole hole": 538.68}, {"member": "cell 6, site 110, O 146 (InGa2Zn)", "note": "Its form leaves a lasting rearrangement of the film. Its form lies over another that a wider search found at its site. Its form relaxes to another structure in HSE06.", "r²SCAN, whole hole": 538.16, "r²SCAN, half a hole": 538.42, "LAK, whole hole": 538.14}, {"member": "cell 6, site 119, O 87 (Ga2Zn)", "r²SCAN, whole hole": 538.76, "r²SCAN, half a hole": 539.2, "LAK, whole hole": 538.68}, {"member": "cell 6, site 138, O 73 (In2Ga)", "r²SCAN, whole hole": 538.17, "r²SCAN, half a hole": 538.39, "LAK, whole hole": 538.11}, {"member": "cell 6, site 161, O 79 (GaZn2)", "r²SCAN, whole hole": 538.43, "r²SCAN, half a hole": 538.8, "LAK, whole hole": 538.33}, {"member": "cell 7, site 159, O 83 (InGa2)", "r²SCAN, whole hole": 538.15, "LAK, whole hole": 538.09}, {"member": "cell 7, site 73, O 81 (InGa2)", "note": "Its form leaves a lasting rearrangement of the film.", "LAK, whole hole": 538.41}, {"member": "cell 7, site 89, O 130 (InGaZn)", "r²SCAN, whole hole": 538.2, "r²SCAN, half a hole": 538.4}, {"member": "cell 7, site 97, O 112 (In2GaZn)", "r²SCAN, whole hole": 538.16, "r²SCAN, half a hole": 538.45, "LAK, whole hole": 538.14}, {"member": "cell 8, site 122, O 111 (Ga3)", "note": "Its form leaves a lasting rearrangement of the film. Its form relaxes to another structure in HSE06.", "r²SCAN, whole hole": 538.8, "r²SCAN, half a hole": 539.13, "LAK, whole hole": 538.75}, {"member": "cell 8, site 164, O 115 (Ga3)", "note": "Its form lies over another that a wider search found at its site.", "r²SCAN, whole hole": 538.63, "r²SCAN, half a hole": 539.02, "LAK, whole hole": 538.58}, {"member": "cell 8, site 164, from a later search, O 163 (Ga2Zn2)", "note": "Its form leaves a lasting rearrangement of the film.", "r²SCAN, whole hole": 538.35, "r²SCAN, half a hole": 538.72, "LAK, whole hole": 538.29}, {"member": "cell 8, site 91, O 74 (Ga2Zn2)", "note": "Its form leaves a lasting rearrangement of the film.", "r²SCAN, whole hole": 538.4, "r²SCAN, half a hole": 538.67, "LAK, whole hole": 538.3}]}, {"quantity": "the change from the perfect film in the edge of the most changed O within 4 Å at charge +2, in eV", "methods_and_checks": ["Plane-wave PAW DFT in VASP 6.6.1, with the potentials In_d, Ga_d_GW, Zn, O and H, at 450 eV, in a periodic amorphous cell of about 72 metal atoms, made self-consistent at the one k-point (¼, ¼, ¼). Each run begins with a rough one in PBEsol, which in a charged cell gives a BRMIX warning, as it starts from neutral atoms. Every run is a single point at a structure that r²SCAN relaxed in our DFT code, in a cell that a learned potential had quenched. A defect's structure is a minimum from a search about one site. It needn't be the lowest there, nor its charge the stable one. The cell has one defect for about 100 O, and a uniform background cancels any charge. Its O are matched to the perfect film's by the least movement, which also names any vacant site, and a distance from the defect is from the nearest of that site and its H. The O K edge is the absorption of X-rays by one O's 1s electron, in the dipole approximation, as the mean of three polarisations. The cell is made self-consistent, without spin, with a whole 1s electron or half of one taken from that O and from the cell, in the meta-GGA r²SCAN or LAK. With that density held, the empty levels are found at four special k-points. A line's energy is its level, plus the cost in total energy of the whole hole in the same functional, plus one constant for each method, which puts crystalline ZnO's highest peak at 537.6 eV, the median of seven published spectra, which span 1.1 eV. Lines are Gaussians, 1 eV wide at half height, and there are no vibrations or excitations of a second electron. Everything is for 528 to 548 eV. The edge is where the cross-section first reaches 0.25 Mb, the mean energy is weighted by it, and a peak is a maximum that stands out by 3% of the highest. An initial-state shift is the depth of r²SCAN's 1s level with no hole, less the mean in the perfect cell. For that, the levels of the half of the atoms that lie furthest from the defect are aligned with the perfect cell's. The O is the hydroxyl's, or at a vacancy the one within 4 Å whose level the vacancy changes most, up or down. It's compared with the O at the same site of the perfect film. A film's spectrum would be the mean over all its O. The initial-state shifts aren't corrected for the charged defect's periodic images or background. In, Ga and Zn count as bonded to O within 2.65, 2.35 and 2.5 Å, and to H within 2.45, 2.2 and 2.25, and H to O within 1.3. At three sites in r²SCAN with a whole hole, a 3×3×3 mesh in place of the four k-points changed the cross-section by 1% on average, and moved the edge and peaks by at most 0.1 eV, though a faint peak can come or go. No larger cell was tried, and no second code has repeated a spectrum. Six measured peaks of crystalline β-Ga₂O₃, In₂O₃ and Mg(OH)₂ were compared with our nearest ones. On the scale that we had fixed beforehand, from the highest peaks of ZnO and MgO, r²SCAN's with a whole hole were 1.0 eV off on average, or 30% of the peaks' spacing, which misses our bar of 15%. That matched different peaks of MgO, so after seeing the spectra we set the scale here on ZnO alone. On it the miss is 0.5 eV (15%) with a whole hole in either functional, which is no fresh test. Half a hole does as well on the oxides, but gives no separate first peak in the hydroxide. The heights weren't checked, and we found no measured spectrum of a film like these or of a defect."], "members": [{"member": "cell 1, site 118, O 159 (Ga2Zn)", "r²SCAN, half a hole": -0.2, "LAK, whole hole": -0.27}, {"r²SCAN, whole hole": -0.07, "r²SCAN, half a hole": -0.07, "LAK, whole hole": -0.09}, {"member": "cell 1, site 136, O 77 (InGa2)", "r²SCAN, whole hole": 0.49, "r²SCAN, half a hole": 0.65, "LAK, whole hole": 0.51}, {"note": "Its form leaves a lasting rearrangement of the film.", "r²SCAN, whole hole": 0.51, "r²SCAN, half a hole": 0.44}, {"member": "cell 2, site 124, O 105 (In2Ga)", "note": "Its form leaves a lasting rearrangement of the film. Its form lies over another that a wider search found at its site.", "LAK, whole hole": -0.58}, {"member": "cell 2, site 124, from a later search, O 75 (InGa2Zn)", "r²SCAN, whole hole": -0.58, "r²SCAN, half a hole": -0.57, "LAK, whole hole": -0.58}, {"member": "cell 2, site 80, O 127 (InGaZn)", "note": "Its form leaves a lasting rearrangement of the film.", "r²SCAN, whole hole": -0.83, "r²SCAN, half a hole": -0.87, "LAK, whole hole": -0.89}, {"member": "cell 2, site 98, O 99 (GaZn2)", "r²SCAN, whole hole": 0.05, "r²SCAN, half a hole": 0.02, "LAK, whole hole": 0.03}, {"member": "cell 3, site 106, O 73 (Ga3)", "r²SCAN, whole hole": 0.2, "r²SCAN, half a hole": 0.11, "LAK, whole hole": 0.21}, {"member": "cell 3, site 118, O 97 (In2Ga)", "note": "Its form leaves a lasting rearrangement of the film.", "r²SCAN, whole hole": -0.24, "r²SCAN, half a hole": -0.24, "LAK, whole hole": -0.4}, {"member": "cell 3, site 125, O 141 (InGa2Zn)", "r²SCAN, whole hole": -0.12, "LAK, whole hole": -0.2}, {"member": "cell 3, site 150, O 107 (In2Ga2)", "note": "Its form lies over another that a wider search found at its site.", "r²SCAN, whole hole": 0.05, "r²SCAN, half a hole": 0.21, "LAK, whole hole": -0.04}, {"member": "cell 4, site 139, O 152 (Ga2Zn)", "note": "Its form leaves a lasting rearrangement of the film.", "r²SCAN, whole hole": 0.15, "LAK, whole hole": 0.08}, {"member": "cell 4, site 81, O 90 (In3Ga)", "note": "Its form leaves a lasting rearrangement of the film.", "r²SCAN, whole hole": -0.06, "r²SCAN, half a hole": -0.01, "LAK, whole hole": -0.13}, {"member": "cell 4, site 84, O 136 (Ga2Zn)", "note": "Its form leaves a lasting rearrangement of the film."}, {"member": "cell 4, site 90, O 92 (InGaZn2)", "r²SCAN, whole hole": 0.11, "r²SCAN, half a hole": 0.2, "LAK, whole hole": -0.02}, {"member": "cell 5, site 151, O 123 (Ga2Zn2)", "LAK, whole hole": -0.55}, {"r²SCAN, whole hole": -0.39, "r²SCAN, half a hole": -0.52, "LAK, whole hole": -0.51}, {"member": "cell 5, site 161, O 110 (Ga2Zn)", "r²SCAN, whole hole": -0.66, "r²SCAN, half a hole": -0.8, "LAK, whole hole": -0.58}, {"member": "cell 5, site 163, O 156 (InGaZn2)", "r²SCAN, half a hole": -0.31, "LAK, whole hole": -0.27}, {"member": "cell 6, site 110, O 146 (InGa2Zn)", "note": "Its form leaves a lasting rearrangement of the film. Its form lies over another that a wider search found at its site. Its form relaxes to another structure in HSE06.", "r²SCAN, half a hole": 0.27, "LAK, whole hole": 0.27}, {"member": "cell 6, site 119, O 87 (Ga2Zn)", "r²SCAN, whole hole": 0.04, "r²SCAN, half a hole": -0.1, "LAK, whole hole": -0.03}, {"member": "cell 6, site 138, O 73 (In2Ga)", "r²SCAN, whole hole": -0.16, "r²SCAN, half a hole": -0.06}, {"member": "cell 6, site 161, O 79 (GaZn2)", "r²SCAN, whole hole": -0.13, "r²SCAN, half a hole": -0.68, "LAK, whole hole": -0.31}, {"member": "cell 7, site 159, O 83 (InGa2)", "r²SCAN, whole hole": -0.28, "r²SCAN, half a hole": -0.31}, {"member": "cell 7, site 73, O 81 (InGa2)", "note": "Its form leaves a lasting rearrangement of the film.", "r²SCAN, whole hole": -0.78, "r²SCAN, half a hole": -0.59, "LAK, whole hole": -0.81}, {"member": "cell 7, site 89, O 130 (InGaZn)", "r²SCAN, whole hole": -1.73, "r²SCAN, half a hole": -1.58, "LAK, whole hole": -1.91}, {"member": "cell 7, site 97, O 112 (In2GaZn)", "r²SCAN, whole hole": -0.21, "r²SCAN, half a hole": -0.24, "LAK, whole hole": -0.26}, {"member": "cell 8, site 122, O 111 (Ga3)", "note": "Its form leaves a lasting rearrangement of the film. Its form relaxes to another structure in HSE06.", "r²SCAN, whole hole": 0.28, "LAK, whole hole": 0.27}, {"member": "cell 8, site 164, O 115 (Ga3)", "note": "Its form lies over another that a wider search found at its site.", "r²SCAN, half a hole": -0.59, "LAK, whole hole": -0.79}, {"member": "cell 8, site 164, from a later search, O 163 (Ga2Zn2)", "note": "Its form leaves a lasting rearrangement of the film.", "r²SCAN, whole hole": 0.33, "r²SCAN, half a hole": 0.26, "LAK, whole hole": 0.33}, {"member": "cell 8, site 91, O 74 (Ga2Zn2)", "note": "Its form leaves a lasting rearrangement of the film.", "LAK, whole hole": -0.49}]}, {"quantity": "the change from the perfect film in the mean energy of the most changed O within 4 Å at charge +2, in eV", "methods_and_checks": ["Plane-wave PAW DFT in VASP 6.6.1, with the potentials In_d, Ga_d_GW, Zn, O and H, at 450 eV, in a periodic amorphous cell of about 72 metal atoms, made self-consistent at the one k-point (¼, ¼, ¼). Each run begins with a rough one in PBEsol, which in a charged cell gives a BRMIX warning, as it starts from neutral atoms. Every run is a single point at a structure that r²SCAN relaxed in our DFT code, in a cell that a learned potential had quenched. A defect's structure is a minimum from a search about one site. It needn't be the lowest there, nor its charge the stable one. The cell has one defect for about 100 O, and a uniform background cancels any charge. Its O are matched to the perfect film's by the least movement, which also names any vacant site, and a distance from the defect is from the nearest of that site and its H. The O K edge is the absorption of X-rays by one O's 1s electron, in the dipole approximation, as the mean of three polarisations. The cell is made self-consistent, without spin, with a whole 1s electron or half of one taken from that O and from the cell, in the meta-GGA r²SCAN or LAK. With that density held, the empty levels are found at four special k-points. A line's energy is its level, plus the cost in total energy of the whole hole in the same functional, plus one constant for each method, which puts crystalline ZnO's highest peak at 537.6 eV, the median of seven published spectra, which span 1.1 eV. Lines are Gaussians, 1 eV wide at half height, and there are no vibrations or excitations of a second electron. Everything is for 528 to 548 eV. The edge is where the cross-section first reaches 0.25 Mb, the mean energy is weighted by it, and a peak is a maximum that stands out by 3% of the highest. An initial-state shift is the depth of r²SCAN's 1s level with no hole, less the mean in the perfect cell. For that, the levels of the half of the atoms that lie furthest from the defect are aligned with the perfect cell's. The O is the hydroxyl's, or at a vacancy the one within 4 Å whose level the vacancy changes most, up or down. It's compared with the O at the same site of the perfect film. A film's spectrum would be the mean over all its O. The initial-state shifts aren't corrected for the charged defect's periodic images or background. In, Ga and Zn count as bonded to O within 2.65, 2.35 and 2.5 Å, and to H within 2.45, 2.2 and 2.25, and H to O within 1.3. At three sites in r²SCAN with a whole hole, a 3×3×3 mesh in place of the four k-points changed the cross-section by 1% on average, and moved the edge and peaks by at most 0.1 eV, though a faint peak can come or go. No larger cell was tried, and no second code has repeated a spectrum. Six measured peaks of crystalline β-Ga₂O₃, In₂O₃ and Mg(OH)₂ were compared with our nearest ones. On the scale that we had fixed beforehand, from the highest peaks of ZnO and MgO, r²SCAN's with a whole hole were 1.0 eV off on average, or 30% of the peaks' spacing, which misses our bar of 15%. That matched different peaks of MgO, so after seeing the spectra we set the scale here on ZnO alone. On it the miss is 0.5 eV (15%) with a whole hole in either functional, which is no fresh test. Half a hole does as well on the oxides, but gives no separate first peak in the hydroxide. The heights weren't checked, and we found no measured spectrum of a film like these or of a defect."], "members": [{"member": "cell 1, site 118, O 159 (Ga2Zn)", "r²SCAN, half a hole": -0.22, "LAK, whole hole": -0.21}, {"LAK, whole hole": -0.45}, {"member": "cell 1, site 136, O 77 (InGa2)", "r²SCAN, half a hole": -0.1}, {"note": "Its form leaves a lasting rearrangement of the film.", "r²SCAN, whole hole": 0.22, "LAK, whole hole": 0.22}, {"member": "cell 2, site 124, O 105 (In2Ga)", "note": "Its form leaves a lasting rearrangement of the film. Its form lies over another that a wider search found at its site.", "r²SCAN, whole hole": 0.45, "r²SCAN, half a hole": 0.39, "LAK, whole hole": 0.41}, {"member": "cell 2, site 124, from a later search, O 75 (InGa2Zn)", "r²SCAN, whole hole": -0.34, "LAK, whole hole": -0.37}, {"r²SCAN, half a hole": -0.4}, {"member": "cell 2, site 80, O 127 (InGaZn)", "note": "Its form leaves a lasting rearrangement of the film.", "r²SCAN, whole hole": 0.83, "r²SCAN, half a hole": 0.84, "LAK, whole hole": 0.82}, {"member": "cell 2, site 98, O 99 (GaZn2)"}, {"member": "cell 3, site 106, O 73 (Ga3)", "r²SCAN, whole hole": -0.14, "r²SCAN, half a hole": -0.11, "LAK, whole hole": -0.15}, {"member": "cell 3, site 118, O 97 (In2Ga)", "note": "Its form leaves a lasting rearrangement of the film.", "r²SCAN, whole hole": -0.09, "r²SCAN, half a hole": -0.08, "LAK, whole hole": -0.12}, {"member": "cell 3, site 125, O 141 (InGa2Zn)", "r²SCAN, whole hole": 0.03, "r²SCAN, half a hole": -0.04, "LAK, whole hole": 0.03}, {"member": "cell 3, site 150, O 107 (In2Ga2)", "note": "Its form lies over another that a wider search found at its site.", "r²SCAN, whole hole": 0.06, "r²SCAN, half a hole": 0.03, "LAK, whole hole": 0.03}, {"member": "cell 4, site 139, O 152 (Ga2Zn)", "note": "Its form leaves a lasting rearrangement of the film.", "r²SCAN, whole hole": -0.24, "r²SCAN, half a hole": -0.21, "LAK, whole hole": -0.29}, {"member": "cell 4, site 81, O 90 (In3Ga)", "note": "Its form leaves a lasting rearrangement of the film.", "r²SCAN, whole hole": -0.06, "LAK, whole hole": -0.08}, {"member": "cell 4, site 84, O 136 (Ga2Zn)", "note": "Its form leaves a lasting rearrangement of the film.", "r²SCAN, half a hole": -0.29, "LAK, whole hole": -0.24}, {"member": "cell 4, site 90, O 92 (InGaZn2)", "r²SCAN, whole hole": -0.29, "r²SCAN, half a hole": -0.28, "LAK, whole hole": -0.31}, {"member": "cell 5, site 151, O 123 (Ga2Zn2)", "r²SCAN, whole hole": -0.63, "r²SCAN, half a hole": -0.78, "LAK, whole hole": -0.65}, {"r²SCAN, whole hole": -0.04, "LAK, whole hole": -0.06}, {"member": "cell 5, site 161, O 110 (Ga2Zn)", "r²SCAN, whole hole": -0.28, "r²SCAN, half a hole": -0.28, "LAK, whole hole": -0.28}, {"member": "cell 5, site 163, O 156 (InGaZn2)", "r²SCAN, whole hole": -0.15, "r²SCAN, half a hole": -0.27}, {"member": "cell 6, site 110, O 146 (InGa2Zn)", "note": "Its form leaves a lasting rearrangement of the film. Its form lies over another that a wider search found at its site. Its form relaxes to another structure in HSE06.", "r²SCAN, half a hole": -0.45, "LAK, whole hole": -0.37}, {"member": "cell 6, site 119, O 87 (Ga2Zn)", "r²SCAN, whole hole": 0.04, "r²SCAN, half a hole": -0.02, "LAK, whole hole": 0.02}, {"member": "cell 6, site 138, O 73 (In2Ga)", "r²SCAN, whole hole": -0.15, "r²SCAN, half a hole": -0.12}, {"member": "cell 6, site 161, O 79 (GaZn2)", "r²SCAN, whole hole": -0.15, "r²SCAN, half a hole": -0.15}, {"member": "cell 7, site 159, O 83 (InGa2)", "r²SCAN, whole hole": -0.22, "r²SCAN, half a hole": -0.26}, {"member": "cell 7, site 73, O 81 (InGa2)", "note": "Its form leaves a lasting rearrangement of the film.", "r²SCAN, whole hole": -0.37, "LAK, whole hole": -0.38}, {"member": "cell 7, site 89, O 130 (InGaZn)", "r²SCAN, whole hole": 0.05, "r²SCAN, half a hole": -0.03, "LAK, whole hole": 0.06}, {"member": "cell 7, site 97, O 112 (In2GaZn)", "r²SCAN, whole hole": -0.3}, {"r²SCAN, half a hole": 0.4}, {"member": "cell 8, site 122, O 111 (Ga3)", "note": "Its form leaves a lasting rearrangement of the film. Its form relaxes to another structure in HSE06.", "r²SCAN, whole hole": 0.09, "r²SCAN, half a hole": 0.08, "LAK, whole hole": 0.11}, {"member": "cell 8, site 164, O 115 (Ga3)", "note": "Its form lies over another that a wider search found at its site.", "r²SCAN, whole hole": -0.22, "r²SCAN, half a hole": -0.27, "LAK, whole hole": -0.27}, {"member": "cell 8, site 164, from a later search, O 163 (Ga2Zn2)", "note": "Its form leaves a lasting rearrangement of the film."}, {"member": "cell 8, site 91, O 74 (Ga2Zn2)", "note": "Its form leaves a lasting rearrangement of the film.", "r²SCAN, whole hole": -0.04, "LAK, whole hole": -0.08}]}]}